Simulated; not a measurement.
{"formula": "V4O3F9", "space_group": "P1", "property": "relaxed structure and formation energy", "method": {"name": "r²SCAN+U (U = 1 eV on V)", "program": "dft", "known_error": "On oxides and halides with a U in our tests, it missed measured formation enthalpies by 0.03 eV per atom and volumes by 1% on average. Its competing phases and elements may have used any of our builds. Put on one zero, their energies agreed within 0.13 meV per atom in nine of ten, but about one magnetic run in fifty ended in another state."}, "notes": ["The hull is built from a list of measured and predicted phases of these elements, in the same method. Most of those were relaxed by a learned potential and then loosely by DFT, which in a few left the potential's cell as it was.", "The energies of the metals with a U, and of O₂, F₂ and Cl₂, each have a shift that is fitted to measured formation enthalpies.", "In our tests on fluorides of Cr and Co, the method favoured the metal's higher valence by about 0.2 eV per metal atom, which bears on the energy above the hull.", "A label such as V1 counts that element's sites, in the structure's order.", "The formation energy is relative to V's fitted energy, O₂'s fitted energy and F₂'s fitted energy.", "In our tests on five chlorides and bromides, the gap in r²SCAN with a U was up to 1.5 eV too narrow. We have tested no fluoride, whose gap may be several eV too narrow.", "r²SCAN+U can choose the wrong magnetic order, or give one to a crystal that really has none."], "caution": "Some of these results are doubtful; see the notes after them.", "structure": {"cell": {"a": 5.123, "b": 5.282, "c": 17.053, "alpha": 88.71, "beta": 81.69, "gamma": 61.14}, "sites": [["V", "1a", 0, 0, 0], ["V", "1a", 0.01, 0.5384, 0.495], ["V", "1a", 0.2757, 0.8837, 0.6299], ["V", "1a", 0.3136, 0.3588, 0.1233], ["V", "1a", 0.5011, 0.2707, 0.7432], ["V", "1a", 0.5595, 0.7273, 0.2544], ["V", "1a", 0.77, 0.6521, 0.8756], ["V", "1a", 0.7842, 0.1328, 0.3747], ["O", "1a", 0.3091, 0.6154, 0.6867], ["O", "1a", 0.3539, 0.0924, 0.7056], ["O", "1a", 0.6739, 0.1828, 0.086], ["O", "1a", 0.7313, 0.4636, 0.3116], ["O", "1a", 0.8396, 0.8017, 0.4372], ["O", "1a", 0.8671, 0.8181, 0.9584], ["F", "1a", 0.1808, 0.2259, 0.0412], ["F", "1a", 0.1963, 0.4373, 0.8361], ["F", "1a", 0.2059, 0.9387, 0.336], ["F", "1a", 0.2205, 0.716, 0.5369], ["F", "1a", 0.2396, 0.2009, 0.5596], ["F", "1a", 0.2422, 0.7055, 0.0657], ["F", "1a", 0.3083, 0.0659, 0.1905], ["F", "1a", 0.3434, 0.5531, 0.2136], ["F", "1a", 0.3504, 0.8703, 0.9141], ["F", "1a", 0.3621, 0.3257, 0.4135], ["F", "1a", 0.6904, 0.4716, 0.7881], ["F", "1a", 0.7059, 0.6944, 0.5877], ["F", "1a", 0.7129, 0.9768, 0.2846], ["F", "1a", 0.744, 0.9584, 0.8084], ["F", "1a", 0.7986, 0.341, 0.9388], ["F", "1a", 0.8469, 0.1279, 0.6589], ["F", "1a", 0.8484, 0.2951, 0.4645], ["F", "1a", 0.8621, 0.592, 0.1622]], "relaxed_in": "r²SCAN+U (U = 1 eV on V)", "before_relaxation": {"source": "a calculated one from the Materials Project", "space_group": "P1", "cell": {"a": 5.09, "b": 5.268, "c": 16.92, "alpha": 88.61, "beta": 81.78, "gamma": 61.3}, "sites": [["V", "1a", 0, 0, 0], ["V", "1a", 0.0129, 0.538, 0.4942], ["V", "1a", 0.2782, 0.8861, 0.6296], ["V", "1a", 0.3126, 0.3566, 0.1225], ["V", "1a", 0.5012, 0.2742, 0.7419], ["V", "1a", 0.5612, 0.7251, 0.2532], ["V", "1a", 0.7717, 0.6534, 0.8756], ["V", "1a", 0.7866, 0.1316, 0.3738], ["O", "1a", 0.3094, 0.6074, 0.6859], ["O", "1a", 0.353, 0.0848, 0.7053], ["O", "1a", 0.681, 0.1753, 0.0844], ["O", "1a", 0.7403, 0.4555, 0.3113], ["O", "1a", 0.8358, 0.8078, 0.4356], ["O", "1a", 0.8631, 0.813, 0.9563], ["F", "1a", 0.1856, 0.2251, 0.037], ["F", "1a", 0.2006, 0.4342, 0.8365], ["F", "1a", 0.2116, 0.9333, 0.337], ["F", "1a", 0.2273, 0.7168, 0.5348], ["F", "1a", 0.2483, 0.1993, 0.558], ["F", "1a", 0.2522, 0.7016, 0.0638], ["F", "1a", 0.3064, 0.0589, 0.1895], ["F", "1a", 0.3428, 0.5465, 0.2144], ["F", "1a", 0.3501, 0.8647, 0.9104], ["F", "1a", 0.3615, 0.3295, 0.4105], ["F", "1a", 0.6991, 0.4694, 0.7863], ["F", "1a", 0.7121, 0.6914, 0.5885], ["F", "1a", 0.7194, 0.9739, 0.2825], ["F", "1a", 0.7507, 0.9552, 0.8067], ["F", "1a", 0.7965, 0.3368, 0.9358], ["F", "1a", 0.8467, 0.1253, 0.6561], ["F", "1a", 0.8478, 0.295, 0.4644], ["F", "1a", 0.8621, 0.5876, 0.1594]]}}, "values": {"formation_energy_eV_per_atom": -2.957, "energy_above_hull_meV_per_atom": 3, "band_gap_eV": 0.9, "gap_is_direct": true, "least_direct_gap_eV": 0.9, "density_g_per_cm3": 3.52, "volume_Å3_per_atom": 12.48, "magnetic_order": "ferromagnetic", "kind_of_order_is_decided_in_this_method": false, "net_moment_μB_per_formula_unit": 5.0, "dimensions_of_bonding": 3, "is_polar": true, "nearest_neighbours_Å": {"V–O": 1.63, "V–F": 1.9}, "neighbours": {"V1, V3 and V5": "2 O (1 at 1.64 to 1.65 and 1 at 1.92 Å) and 4 F at 1.92 to 2.02 Å [VO₂F₄ octahedron, uneven bonds, angles 83 to 98°]", "V2, V4 and V6": "1 O at 1.63 to 1.65 Å and 5 F at 1.91 to 2.04 Å [VOF₅ octahedron, uneven bonds, angles 81 to 99°]", "V7": "5 F at 1.90 to 1.98 Å and 1 O at 1.92 Å [VF₅O octahedron]", "V8": "4 F (3 at 1.91 and 1 at 1.92 Å) and 2 O at 1.95 and 1.96 Å [VF₄O₂ octahedron]", "O1, O2, O3, O4, O5 and O6": "2 V (1 at 1.63 to 1.65 and 1 at 1.92 to 1.96 Å) (153 to 160° apart)", "F1, F2, F3, F4, F5, F6, F7, F8, F9, F10, F11, F12, F13, F14, F15, F16, F17 and F18": "2 V at 1.90 to 2.04 Å (143 to 156° apart)"}, "shortest_distances_of_other_pairs_Å": {"V–V": 3.46}, "lowest_mixture_of_other_formulas": [{"formula": "VOF2", "space_group": "Cc", "share_of_atoms": 0.5, "formation_energy_eV_per_atom": -2.88, "structure_is_from": "our own calculations"}, {"formula": "V2OF5", "space_group": "C2", "share_of_atoms": 0.5, "formation_energy_eV_per_atom": -3.04, "structure_is_from": "the Materials Project"}], "energy_above_that_mixture_meV_per_atom": 3}, "notes_on_the_results": {"notes": ["DFT reaches this structure both by itself and after a learned potential has taken the relaxation's first steps. No distortion of lower symmetry was looked for, except any that an order of spins or orbitals brings, so the crystal may be unstable against one.", "Another state ties with parallel spins, which are shown by convention.", "Through its 1 to 2 O and 4 to 5 F, each V shares corners with 6 V (V–O/F–V 143 to 160°).", "Another structure of this formula, one from the Materials Project in space group C2, lies 3 meV per atom above the crystal, which counts as a tie, and has nearly the same volume.", "The magnetic order is undecided, since the lowest states are too close to rank with confidence.", "Occupations of the d shells' natural orbitals, out of 1 for each spin, with U = 1 eV on V: V1, majority 0.94, 0.38, 0.36, 0.31, 0.21 and minority 0.28, 0.20, 0.18, 0.17, 0.08; V2, majority 0.98, 0.36, 0.35, 0.30, 0.19 and minority 0.28, 0.18 × 3, 0.07; V3, majority 0.95, 0.36, 0.32, 0.27, 0.22 and minority 0.29, 0.21, 0.19, 0.18, 0.08; V4, majority 0.98, 0.36, 0.32, 0.27, 0.20 and minority 0.28, 0.19 × 2, 0.18, 0.08. Other sites are left out.", "The electrons with a U may settle in several states, and this is the lowest that a search found in this cell.", "The band gap is direct, at the zone-boundary point k = (0.5, 0, 0.5). Both edges of the gap belong to the majority spin. The valence bands are as high at the zone-boundary point k = (0.5, 0, 0), to within 0.01 eV. The conduction bands are as low at the zone-boundary point k = (0, 0, 0.5), to within 0.01 eV. Here k is in the reciprocal axes of the conventional cell."]}, "run_times": {"relaxation_and_ground_state": ["The learned potential PET-OMat, first guess at the structure, which DFT may not use (32 atoms): 14 s on 4 vCPUs (AMD EPYC).", "r²SCAN+U single point, 63 runs: from 11 s (32 atoms, 16 k-points, spin-polarised, light settings) to 3.5 min (32 atoms, 128 k-points, spin-polarised) on 16 vCPUs, summing to 82 min.", "r²SCAN+U search for the lowest filling of the orbitals, 3 runs (32 atoms, 9 k-points, spin-polarised, light settings): 2.6 to 23 min each on 4 vCPUs (Intel Xeon), summing to 37 min.", "r²SCAN+U relaxation, 6 runs (spin-polarised): from 73 s (32 atoms, 30 k-points, 6 steps) to 6.4 min (64 atoms, 30 k-points, 8 steps) on 16 vCPUs (Intel Xeon), summing to 20 min.", "r²SCAN+U single point with band energies, 2 runs (32 atoms, 112 k-points, spin-polarised): 2.1 min (bands at 41 k-points) and 3.5 min (bands at 164 k-points) on 16 vCPUs (Intel Xeon).", "Together these used 31 vCPU-hours."]}}